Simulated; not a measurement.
{"formula": "Mg8RhBi2", "space_group": "C2/m", "property": "optical response and colour of a metal", "method": {"name": "r²SCAN", "program": "dft", "known_error": "In our tests on 21 metals, its reflectance near 633 nm missed the measured one by 4 percentage points in the median, but by 19 to 28 in copper, TiN and AuAl₂, and in an earlier test by 38 in VN."}, "notes": ["The spectrum is that of independent particles, without local fields or spin–orbit coupling. The free electrons' damping isn't calculated, but taken as 0.1 eV. The transitions between bands are smeared by 0.1 eV, and their lifetimes, which would smooth peaks and dips, are left out.", "A reflectance is a flat surface's at normal incidence, and the colour is that of its mirror reflection in daylight. They and ε are means over polarisations. The film is free-standing and has that mean ε, and the sunlight is AM1.5G. The sphere is far smaller than the wavelength, and a value for a range is a mean over photon energy.", "The lowest plasmon is taken as the first energy at which ε₁ rises through zero with an ε₂ under 2, or under 5 if that zero is sharp. The strongest peak of energy loss can lie far higher. Over 8 eV ε₁ often grazes zero, so the plasmon can be many eV wide, and another zero could have counted. Its energy hasn't been tested against measurement."], "values": {"unscreened_plasma_energy_of_free_electrons_eV": 3.72, "least_unscreened_plasma_energy_over_polarisations_eV": 3.41, "polarisation_of_plasmon_and_onset": "in the direction in which the crystal conducts best", "lowest_plasmon_eV": 12.01, "interband_onset_eV": null, "reflectance_percent": {"450 nm": 58, "550 nm": 56, "633 nm": 57, "650 nm": 57}, "permittivity_at_633_nm": {"ε1": 0.35, "ε2": 24}, "interband_ε2": {"0.5 eV": 26, "0.75 eV": 20, "1 eV": 28, "1.25 eV": 32, "1.5 eV": 27, "2 eV": 23, "3 eV": 17, "5 eV": 4.4}, "colour_CIELAB": {"L*": 80, "a*": 1, "b*": -1, "C*": 1}, "sunlight_absorbed_by_an_opaque_piece_percent": 42, "daylight_through_a_10_nm_film_percent": 20, "width_of_hyperbolic_range_eV": 0.0, "absorption_of_a_small_sphere_in_water_um2_per_um3": {"400 to 700 nm": 13, "700 to 1350 nm": 4.5}, "mean_interband_ε2_from_800_to_2500_nm": 26}, "structure": {"cell": {"a": 17.007, "b": 4.662, "c": 6.859, "beta": 112.62}, "sites": [["Mg", "4i", 0.0804, 0, 0.4149], ["Mg", "4i", 0.1417, 0, 0.9297], ["Mg", "4i", 0.3354, 0, 0.7617], ["Mg", "4i", 0.477, 0, 0.1865], ["Rh", "2a", 0, 0, 0], ["Bi", "4i", 0.3129, 0, 0.3093]], "relaxed_in": "r²SCAN", "starting_structure": "a calculated one from the Alexandria database"}, "ground_state": {"method": "r²SCAN", "program": "dft", "energy_above_hull_meV_per_atom": 88, "magnetic_order": "none"}, "notes_on_the_results": {"notes": ["The free electrons' plasma energy is 3.72 eV (3.9 nearly perpendicular to the bc plane, 3.8 along b and 3.4 at 6° from c). The plasmon is given for light polarised in the direction in which the crystal conducts best. That polarisation's ε₁ first rises through zero at 0.75 eV, but with an ε₂ of 25 that is too damped to count as a plasmon. The lowest zero that is sharp, or has little loss, is the plasmon at 12.01 eV.", "Up to 8 eV, the mean ε₂ of the transitions between bands has a local peak of 33 at 1.2 eV. For light polarised in the direction in which the crystal conducts best, the ε₂ of the transitions between bands is already over 1 at 0.3 eV, the lowest energy that is looked at, so no onset is given. A clear window, in which it stays under 1 just above the plasmon, is looked for only where the plasmon lies under 5 eV.", "At 633 nm, by axis, ε is −6.1 + 22i at 36° from a, 1.7 + 26i at 13° from c and 5.4 + 24i along b. Depending on the polarisation, the reflectance runs from 53 to 61%, a contrast of 7 points by the unrounded values.", "The absorption of a small sphere of it in water has no strong, clear peak between 0.5 and 5 eV, but rises to 99 μm² per μm³ by 5 eV. The sphere's plasmon needs ε₁ near −3.5 and a small ε₂.", "From 1.24 eV to 2.61 eV, ε₁ is negative for one polarisation and positive for another, and that is the widest of several such stretches. But to count as hyperbolic it has to be larger in size than ε₂ in both, and no such range is 0.05 eV wide. Within that stretch it comes nearest at 1.64 eV, where ε is −8.0 + 28i nearly perpendicular to the bc plane and 11 + 22i along b."]}, "run_times": {"this_property": ["r²SCAN single point with independent-particle optics (11 atoms, 240 k-points, 120-point k-mesh for the optics, 142 bands, k·p interpolation between the k-points): 39 s on 16 vCPUs (AMD EPYC)."]}}